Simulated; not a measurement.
{"material": "amorphous HfAl₂O₅", "defect": "Nb in place of Al", "method": "These results are calculated by density functional theory, in the hybrid HSE06 unless a key names another functional. The film is modelled by 6 periodic cells, with no surface, which were chosen from 8 for a low energy and a wide gap. First the learned potential PET-MAD-S 1.6 quenched them from the melt at about 70 K/ps, with springs to keep hot anions from pairing. r²SCAN then aged each by keeping whichever of over 100 local disturbances lowered it, and r²SCAN+rVV10 relaxed it to zero stress. Plain r²SCAN then relaxed its atoms once more. Each site is a random Al atom of a cell. The film only relaxes about the defect, and isn't melted or annealed with it, so an impurity that was there during growth may be bonded otherwise. Our plane-wave PAW DFT code relaxed each charge at fixed volume and spin, first in r²SCAN (500 eV) from distorted starts and from the neighbouring charges' structures, and then in HSE06 (450 eV) from the best of those, at the k-point (¼, ¼, ¼), with Γ too for the band edges. Spin–orbit coupling and zero-point motion are left out. Charged cells have Kumagai and Oba's correction, and vertical levels that of Gake et al., both in our own code, with the film's dielectric constants from perturbation theory in r²SCAN, at Γ in one to three of its cells.", "known_error": "In our tests, mostly on vacancies, H and main-group guests in oxides and nitrides, a site's thermodynamic level in HSE06 moved by 0.05 eV in VASP at the same structures (root mean square), by 0.2 in a cell four times as large, and by 0.2 with 60% more starts, which moved a mean of six sites by 0.1. Most hardly moved, and a few by 1 eV or more. Those starts moved HSE06's vertical levels by 0.4 eV, and formation energies in both HSE06 and r²SCAN by 0.2, apart from two sites in Si₃N₄. Where we compared them, HSE06's gaps of such cells lay from about 1.5 eV under measured ones (SiO₂ and AlN) to about 1 over (Nb₂O₅), so whether a level near an edge is in a real film's gap isn't settled.", "check_against_measurements": "In HSE06, eleven vertical levels in amorphous oxides were 0.9 eV from measured absorption, photoemission and detrapping energies (root mean square), which misses our bar of 0.6, though an absorption also has the attraction that these leave out. The error in a change was 1.2 eV, against 2.1 for predicting none. HSE06's thermodynamic levels in two silicate glasses failed against redox potentials in melts: under 80% of pairs were in order, and changes were worse than predicting none. A melt compensates each charge and these cells don't, and the errors follow the defect's charge, by about 1 eV for each unit.", "definitions": "A level is the Fermi level at which two relaxed charges are equal in energy, whatever barrier lies between them. A vertical level keeps the atoms of its first charge, and has no attraction between electron and hole. Each method's edges are its own highest filled and lowest empty levels of the same cell with nothing added. They can be tail states, and they and the film's own traps can lie on the miscoordinated atoms that a fast quench leaves. U is the level at which a charge gains an electron less that at which it loses one. It is given only at sites where every carrier is on or beside the defect, and the spin on the Nb changes in both steps with no bond between anions made or broken, so its mean needn't be the difference of the mean levels. A carrier counts as spread if under about half of it lies in a sphere of 15 atoms' volume. So small a cell can't hold a shallow, hydrogen-like state. A state with no unpaired electron is spin-restricted. Each method has its own state of each charge, which is the lowest that it found, except that one with a spread carrier has to be 0.7 eV lower to count, and one with a carrier trapped elsewhere 0.5 eV. Charges that weren't tried can be lower, as the film itself can trap further carriers. A bond is any contact within 0.45 Å of the covalent radii's sum that no third atom bridges at over 80°. Formation energies have the Fermi level at the method's own valence edge, and exchange atoms with bcc Nb and fcc Al. They leave out what the glass itself gained, where undoing the defect shows a gain. If the Nb held all the change, its formal valence would be the charge plus 3. An atom's spin or share is that in its Voronoi cell.", "charges_tried": ["+2", "+1", "0", "−1"], "site": "3 of 6", "place_angstrom": [7.61, 3.88, 3.61], "bonds_of_the_Al_that_was_there_in_r2scan": "O at 1.78, O at 1.79, O at 1.80, O at 1.88, O at 2.04 Å", "the_host_cells_atoms_by_number_of_bonds_in_r2scan": {"Al": {"4": 9, "5": 15, "6": 4}, "Hf": {"6": 4, "7": 8, "8": 2}, "O": {"2": 1, "3": 47, "4": 22}}, "structure_before_relaxing_made_from_the_r2scan_host": {"lattice_angstrom": [[10.481, 0.263, -0.038], [0.264, 10.59, -0.136], [-0.039, -0.135, 10.837]], "positions_angstrom": {"Al1": [2.54, 3.18, 4.39], "Al2": [4.09, 4.8, 6.17], "Al3": [2.14, 8.14, 10.09], "Al4": [4.67, 5.15, 3.28], "Al5": [9.76, 1.92, 10.57], "Al6": [1.59, 0.49, 8.94], "Al7": [3.72, 10.26, 3.5], "Al8": [9.7, 6.68, 6.04], "Al9": [6.31, 9.16, 2.06], "Al10": [3.95, 3.42, 10.56], "Al11": [9.69, 4.06, 1.84], "Al12": [10.24, 7.91, 8.89], "Al13": [7.59, 6.3, 1.47], "Al14": [4.96, 1.39, 8.42], "Al15": [0.6, 8.87, 3.81], "Al16": [2.54, 2.82, 7.79], "Al17": [7.03, 5.8, 5.54], "Al18": [2.71, 5.88, 8.88], "Al19": [3.35, 7.82, 2.44], "Al20": [9.65, 8.5, 0.91], "Al21": [8.26, 8.24, 3.76], "Al22": [1.1, 8.61, 6.72], "Al23": [0.82, 0.79, 4.53], "Al24": [1.73, 5.48, 1.15], "Al25": [1.81, 6.0, 4.28], "Al26": [3.59, 10.35, 6.35], "Al27": [10.05, 3.88, 5.13], "Hf28": [7.59, 8.49, 7.12], "Hf29": [4.67, 6.72, 10.85], "Hf30": [1.92, 1.95, 1.38], "Hf31": [9.55, 1.03, 7.12], "Hf32": [7.17, 3.52, 10.49], "Hf33": [4.58, 7.74, 7.24], "Hf34": [7.5, 0.05, 9.79], "Hf35": [8.48, 0.85, 2.29], "Hf36": [7.74, 6.49, 9.3], "Hf37": [5.11, 1.92, 2.23], "Hf38": [4.42, 10.18, 0.06], "Hf39": [10.28, 4.29, 8.42], "Hf40": [7.05, 3.12, 7.06], "Hf41": [6.4, 0.3, 5.38], "O42": [5.92, 7.19, 5.9], "O43": [7.96, 4.56, 1.71], "O44": [9.86, 8.2, 7.03], "O45": [2.31, 8.97, 3.36], "O46": [3.54, 5.99, 7.27], "O47": [9.78, 6.16, 9.02], "O48": [5.51, 3.45, 0.78], "O49": [1.46, 7.47, 8.39], "O50": [1.8, 4.37, 8.51], "O51": [10.19, 2.38, 1.48], "O52": [0.83, 7.2, 5.14], "O53": [5.82, 8.59, 0.39], "O54": [3.98, 3.45, 3.28], "O55": [5.61, 10.54, 9.31], "O56": [8.08, 6.46, 7.06], "O57": [5.83, 0.27, 1.38], "O58": [9.23, 0.88, 9.25], "O59": [10.29, 5.06, 6.48], "O60": [0.83, 10.07, 7.77], "O61": [8.57, 6.69, 4.64], "O62": [2.51, 3.87, 0.84], "O63": [0.13, 5.12, 1.5], "O64": [9.0, 2.91, 7.6], "O65": [8.76, 10.03, 0.68], "O66": [7.3, 4.57, 8.74], "O67": [1.02, 1.2, 10.51], "O68": [7.99, 1.82, 0.42], "O69": [9.35, 3.62, 10.21], "O70": [10.23, 0.31, 3.19], "O71": [5.78, 4.56, 6.37], "O72": [2.15, 6.3, 10.61], "O73": [7.14, 7.6, 2.54], "O74": [0.38, 8.28, 10.57], "O75": [5.58, 1.7, 6.75], "O76": [7.02, 2.29, 3.01], "O77": [7.91, 10.47, 7.52], "O78": [7.94, 1.5, 5.73], "O79": [4.77, 8.89, 3.0], "O80": [2.9, 8.75, 6.54], "O81": [3.98, 2.82, 8.86], "O82": [4.47, 6.33, 1.99], "O83": [0.94, 2.09, 8.15], "O84": [2.09, 6.49, 2.61], "O85": [7.81, 9.14, 5.25], "O86": [3.59, 5.64, 4.64], "O87": [0.47, 9.8, 5.34], "O88": [3.74, 1.65, 11.16], "O89": [6.23, 7.64, 8.49], "O90": [0.09, 1.95, 5.62], "O91": [8.02, 4.15, 5.43], "O92": [2.73, 9.84, 9.73], "O93": [4.16, 5.06, 9.86], "O94": [9.83, 8.37, 2.75], "O95": [8.5, 8.55, 9.11], "O96": [3.12, 0.86, 7.83], "O97": [5.28, 9.72, 6.41], "O98": [4.96, 0.77, 4.01], "O99": [6.61, 2.11, 9.07], "O100": [3.21, 0.46, 2.07], "O101": [6.57, 5.88, 0.04], "O102": [3.09, 3.32, 6.12], "O103": [1.64, 2.03, 3.42], "O104": [3.3, 8.44, 0.77], "O105": [1.22, 4.37, 4.44], "O106": [2.6, 0.41, 5.05], "O107": [7.59, 10.04, 3.11], "O108": [8.67, 7.14, 0.4], "O109": [3.78, 7.56, 9.22], "O110": [6.33, 5.11, 3.8], "O111": [9.38, 3.67, 3.52], "Nb112": [7.61, 3.88, 3.61]}}, "gap_in_hse06_ev": 5.73, "gap_in_r2scan_ev": 4.53, "levels": [{"charges": "+2/+1", "above_valence_edge_in_hse06_ev": 3.18, "below_conduction_edge_in_hse06_ev": 2.55, "above_valence_edge_in_r2scan_ev": 2.46}, {"charges": "+1/0", "above_valence_edge_in_hse06_ev": 4.27, "below_conduction_edge_in_hse06_ev": 1.46, "above_valence_edge_in_r2scan_ev": 3.4}, {"charges": "0/−1", "above_valence_edge_in_hse06_ev": 4.55, "below_conduction_edge_in_hse06_ev": 1.18, "above_valence_edge_in_r2scan_ev": 3.67, "notes_on_hse06": ["Here a carrier lies mainly on the film's atoms beyond the defect's first neighbours at charge −1, in a trap that the film has anyway or that the defect made."]}], "vertical_levels": [{"from_charge": "+2", "to_charge": "+1", "above_valence_edge_in_hse06_ev": 4.45, "below_conduction_edge_in_hse06_ev": 1.28}, {"from_charge": "+1", "to_charge": "+2", "above_valence_edge_in_hse06_ev": 2.01, "below_conduction_edge_in_hse06_ev": 3.72}, {"from_charge": "+1", "to_charge": "0", "above_valence_edge_in_hse06_ev": 5.43, "below_conduction_edge_in_hse06_ev": 0.3}, {"from_charge": "0", "to_charge": "+1", "above_valence_edge_in_hse06_ev": 2.78, "below_conduction_edge_in_hse06_ev": 2.95}], "u_by_charge_in_hse06_ev": {"+1": 1.09}, "states_in_hse06": [{"charge": "+2", "unpaired_electrons": 0, "lowest_of_the_charges_tried_at_fermi_levels": "below 3.18 eV", "formation_energy_in_r2scan_ev": -2.11, "correction_included_in_hse06_ev": 0.89, "bonds_of_the_added_Nb": "O at 1.89, O at 1.90, O at 1.91, O at 1.91, O at 2.02, O at 2.39 Å", "unpaired_electrons_tried_in_either_method": [0], "starts": {"HSE06": 1, "r²SCAN": 7}, "largest_force_ev_per_angstrom": 0.017, "relaxed_positions_of_atoms_that_moved_over_0.15_angstrom": {"Al17": [7.05, 5.94, 5.67], "Al27": [10.32, 3.91, 5.15], "Hf31": [9.72, 1.02, 7.18], "Hf35": [8.52, 0.73, 2.19], "Hf37": [5.04, 1.85, 2.1], "O76": [7.05, 2.18, 2.77], "O77": [8.04, 10.66, 7.32], "O78": [7.43, 2.1, 5.22], "O85": [7.78, 9.3, 5.19], "O91": [8.04, 4.38, 5.6], "O107": [7.61, 9.96, 2.97], "Nb112": [7.56, 3.63, 3.91]}}, {"charge": "+1", "unpaired_electrons": 1, "carriers": "on or beside the defect", "lowest_of_the_charges_tried_at_fermi_levels": "above 3.18 eV and below 4.27 eV", "formation_energy_in_r2scan_ev": 0.35, "correction_included_in_hse06_ev": 0.31, "bonds_of_the_added_Nb": "O at 1.94, O at 1.96, O at 1.99, O at 2.02, O at 2.08, O at 2.40 Å", "atoms_with_most_spin": [{"atom": "Nb112", "spin": 0.74}], "unpaired_electrons_tried_in_either_method": [1], "starts": {"HSE06": 1, "r²SCAN": 10}, "largest_force_ev_per_angstrom": 0.038, "relaxed_positions_of_atoms_that_moved_over_0.15_angstrom": {"Hf31": [9.72, 1.01, 7.15], "Hf35": [8.52, 0.73, 2.17], "Hf37": [5.03, 1.85, 2.11], "O76": [7.01, 2.05, 2.73], "O77": [8.04, 10.64, 7.32], "O78": [7.5, 2.02, 5.24], "O85": [7.77, 9.28, 5.18], "O91": [8.13, 4.37, 5.61], "O107": [7.62, 9.94, 2.95], "Nb112": [7.51, 3.57, 3.85]}}, {"charge": "0", "unpaired_electrons": 2, "carriers": "on or beside the defect", "lowest_of_the_charges_tried_at_fermi_levels": "above 4.27 eV and below 4.55 eV", "formation_energy_in_r2scan_ev": 3.74, "bonds_of_the_added_Nb": "O at 1.99, O at 2.01, O at 2.04, O at 2.05, O at 2.21, O at 2.42 Å", "atoms_with_most_spin": [{"atom": "Nb112", "spin": 1.28}, {"atom": "Hf37", "spin": 0.15, "from_the_added_atom_angstrom": 3.2, "bonds": "O at 2.00, O at 2.04, O at 2.14, O at 2.15, O at 2.24, O at 2.30, O at 2.53 Å"}, {"atom": "O76", "spin": 0.1, "from_the_added_atom_angstrom": 2.0, "bonds": "Nb at 1.99, Hf at 2.00, Hf at 2.04 Å"}], "other_minima": [{"uncorrected_energy_over_this_in_hse06_ev": 0.14, "unpaired_electrons": 0}], "unpaired_electrons_tried_in_either_method": [0, 2], "starts": {"HSE06": 2, "r²SCAN": 14}, "largest_force_ev_per_angstrom": 0.041, "relaxed_positions_of_atoms_that_moved_over_0.15_angstrom": {"Al11": [9.65, 3.98, 1.98], "Hf31": [9.7, 1.01, 7.14], "Hf35": [8.61, 0.73, 2.16], "O61": [8.56, 6.84, 4.69], "O65": [8.8, 9.99, 0.54], "O76": [7.15, 2.01, 2.65], "O77": [8.02, 10.63, 7.35], "O78": [7.58, 1.96, 5.35], "O85": [7.76, 9.28, 5.19], "O91": [8.07, 4.39, 5.58], "O107": [7.68, 9.95, 2.95], "O110": [6.25, 5.27, 3.95], "O111": [9.36, 3.46, 3.61], "Nb112": [7.33, 3.58, 3.85]}}, {"charge": "−1", "unpaired_electrons": 3, "carriers": "some trapped elsewhere in the film", "lowest_of_the_charges_tried_at_fermi_levels": "above 4.55 eV", "formation_energy_in_r2scan_ev": 7.41, "correction_included_in_hse06_ev": -0.07, "bonds_of_the_added_Nb": "O at 2.02, O at 2.06, O at 2.06, O at 2.08, O at 2.27 Å", "atoms_with_most_spin": [{"atom": "Nb112", "spin": 1.74}, {"atom": "Hf37", "spin": 0.21, "from_the_added_atom_angstrom": 3.1, "bonds": "O at 2.01, O at 2.04, O at 2.14, O at 2.16, O at 2.24, O at 2.36, O at 2.59 Å"}, {"atom": "O76", "spin": 0.15, "from_the_added_atom_angstrom": 2.0, "bonds": "Hf at 1.98, Nb at 2.02, Hf at 2.04 Å"}, {"atom": "Hf40", "spin": 0.1, "from_the_added_atom_angstrom": 3.0, "bonds": "O at 2.04, O at 2.05, O at 2.12, O at 2.15, O at 2.17, O at 2.23, O at 2.35 Å"}], "unpaired_electrons_tried_in_either_method": [1, 3], "starts": {"HSE06": 1, "r²SCAN": 12}, "largest_force_ev_per_angstrom": 0.031, "relaxed_positions_of_atoms_that_moved_over_0.15_angstrom": {"Al11": [9.61, 3.96, 2.04], "Hf35": [8.61, 0.72, 2.16], "Hf41": [6.34, 0.44, 5.42], "O61": [8.55, 6.82, 4.71], "O63": [0.14, 4.96, 1.66], "O65": [8.81, 9.99, 0.52], "O71": [5.76, 4.68, 6.52], "O76": [7.15, 1.94, 2.7], "O77": [7.95, 10.57, 7.41], "O78": [7.9, 1.71, 5.55], "O85": [7.75, 9.28, 5.18], "O91": [8.11, 4.39, 5.7], "O107": [7.69, 9.89, 2.91], "O110": [6.24, 5.15, 4.01], "O111": [9.27, 3.5, 3.68], "Nb112": [7.25, 3.36, 4.13]}}]}